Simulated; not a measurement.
{"formula": "Rb3La2PuS6", "space_group": "C2/m", "property": "magnetic ground state among collinear orders", "method": {"name": "r²SCAN+rVV10", "program": "dft", "known_error": "On compounds of Ce, Yb and the actinides in our tests, it told rightly whether a magnet has a net moment or is an antiferromagnet in 29 of 41, and gave moments to 30 of 43 that have no magnetic order."}, "notes": ["The moments are spins alone, and a site's is that within a sphere whose radius is about 0.4 of its atom's shortest bond.", "The values with spin–orbit coupling rest on a further run, with no atom moved and the spins started along c. All the others leave it out. A small change in an actinide's spin doesn't show that the coupling matters little.", "A partly filled 5f shell has several states in r²SCAN, and a calculation can end in one that is up to 0.1 eV per atom above the lowest, with another gap and another ranking of the magnetic orders.", "The moments on plutonium are the spins alone, without the orbital moment, which opposes the spin and is usually as large or larger. The real moments on plutonium, and their order, may be quite different, or they may vanish. With five 5f electrons plutonium's real moment is about 1 μB at most, and with six it is zero, so a larger spin here doesn't mean a larger real moment.", "r²SCAN puts the filled 5f levels of plutonium too high and the empty ones too low, so the real gap may be much wider than r²SCAN's.", "With spin–orbit coupling a gap in r²SCAN+rVV10 is usually too narrow, so it needn't be nearer the real one than the gap without."], "caution": "Some of these results are doubtful; see the notes after them.", "structure": {"cell": {"a": 7.35, "b": 12.78, "c": 7.981, "beta": 107.96}, "sites": [["Rb", "2a", 0, 0, 0], ["Rb", "4g", 0, 0.3326, 0], ["La", "4h", 0, 0.1666, 0.5], ["Pu", "2d", 0, 0.5, 0.5], ["S", "4i", 0.2406, 0, 0.6993], ["S", "8j", 0.2289, 0.3367, 0.699]], "relaxed_in": "r²SCAN+rVV10", "starting_structure": "a calculated one from the Alexandria database"}, "values": {"magnetic_order": "ferromagnetic", "kind_of_order_is_decided_in_this_method": false, "net_moment_μB_per_formula_unit": 5.0, "magnetisation_T": 0.16, "site_moments_μB": {"Pu": 4.74}, "with_spin_orbit": {"sizes_of_spin_moments_μB": {"Pu": 4.57}, "net_spin_moment_μB_per_formula_unit": 4.86}, "without_it_on_the_same_k_points": {"sizes_of_spin_moments_μB": {"Pu": 4.74}, "net_spin_moment_μB_per_formula_unit": 5.0}, "list_of_orders": [{"order": "spins opposed in all of the Pu–Pu pairs at 7.35 Å, half at 7.37 Å and none at 7.98 Å", "energy_meV_per_magnetic_atom": -0.3}, {"order": "spins opposed in all of the Pu–Pu pairs at 7.35 Å, half at 7.37 Å and all at 7.98 Å", "energy_meV_per_magnetic_atom": -0.1}, {"order": "parallel spins", "energy_meV_per_magnetic_atom": 0}, {"order": "spins opposed in none of the Pu–Pu pairs at 7.35 Å, none at 7.37 Å and all at 7.98 Å", "energy_meV_per_magnetic_atom": 0.1}]}, "ground_state": {"method": "r²SCAN+rVV10", "program": "dft", "energy_above_hull_meV_per_atom": 2}, "notes_on_the_results": {"notes": ["By their coarse meshes of k-points, the list's energies can be several meV off.", "The magnetic order is undecided, since the lowest states are too close to rank with confidence. One of them has opposed spins and no net moment, and the values are for another. The spins lie 7.4 Å or more apart and hardly couple, so they would be paramagnetic at all but the lowest temperatures.", "No state is clearly lower than this one, of those found from six collinear starts. The list's distances and energies, per Pu, are from rougher runs with fewer k-points, on the structure relaxed from parallel spins. With the two compared states relaxed and with the full k-points, the lowest of them lies 0.2 meV per Pu below this state, which is too little to count. The list leaves out further states, from +0.4 up."]}}